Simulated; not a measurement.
{"formula": "Pb4Zr3TiO12", "space_group": "P1", "property": "electric field gradients and quadrupole couplings", "method": {"name": "r²SCAN", "program": "dft", "known_error": "In our tests on 74 crystals, 83 quadrupole couplings of various elements lay typically 10% from the measured ones, and within 25% four times in five, though small ones can be far off."}, "notes": ["The gradients are for atoms at rest. Vzz is the tensor's principal value of largest size. A coupling is the size of eQVzz/h, for the isotope's tabulated quadrupole moment Q (Stone, IAEA, INDC(NDS)-0833, 2021). A site's number counts its element's sites in the structure's order.", "Spin–orbit coupling is left out, which can move the gradients at and beside Pb. In our tests it moved some heavy elements' by next to nothing, and Bi's in Bi₂Se₃ by over half.", "We haven't compared a gradient at Pb1, Pb2, Pb3 and Pb4 with measurement, so the known error doesn't cover it.", "The remaining notes are on the crystal's structure and ground state.", "In a wide-gap oxide of Ti, V, Nb, Ta, Mo or W, the gap in r²SCAN is typically 0 to 15% below the measured edge of absorption, by our tests.", "With spin–orbit coupling a gap in r²SCAN is usually too narrow, so it needn't be nearer the real one than the gap without."], "caution": "Some of these results are doubtful; see the notes after them.", "structure": {"cell": {"a": 5.81, "b": 5.876, "c": 10.075, "alpha": 73.4, "beta": 90.15, "gamma": 60.12}, "sites": [["Pb", "1a", 0, 0, 0], ["Pb", "1a", 0.2376, 0.5019, 0.7444], ["Pb", "1a", 0.4798, 0.0087, 0.476], ["Pb", "1a", 0.7277, 0.5178, 0.2364], ["Zr", "1a", 0.1369, 0.6946, 0.3721], ["Zr", "1a", 0.6442, 0.6903, 0.8777], ["Zr", "1a", 0.892, 0.1885, 0.6255], ["Ti", "1a", 0.3901, 0.1994, 0.1219], ["O", "1a", 0.0122, 0.8871, 0.5159], ["O", "1a", 0.0321, 0.3847, 0.0228], ["O", "1a", 0.0361, 0.3901, 0.4848], ["O", "1a", 0.2971, 0.8864, 0.7402], ["O", "1a", 0.3059, 0.9024, 0.2602], ["O", "1a", 0.3111, 0.3876, 0.2541], ["O", "1a", 0.5038, 0.9061, 0.0148], ["O", "1a", 0.5144, 0.39, 0.5116], ["O", "1a", 0.5263, 0.3901, -0.0004], ["O", "1a", 0.7748, 0.9036, 0.2382], ["O", "1a", 0.8227, 0.8853, 0.7706], ["O", "1a", 0.82, 0.3858, 0.7708]], "relaxed_in": "r²SCAN", "starting_structure": "a calculated one from the Materials Project"}, "values": {"sites": {"Pb1": {"Vzz_1e21_V_per_m2": -17.6, "asymmetry": 0.28}, "Pb2": {"Vzz_1e21_V_per_m2": -23.3, "asymmetry": 0.2}, "Pb3": {"Vzz_1e21_V_per_m2": -22.1, "asymmetry": 0.15}, "Pb4": {"Vzz_1e21_V_per_m2": -24.2, "asymmetry": 0.13}, "Zr1": {"Vzz_1e21_V_per_m2": 4.09, "asymmetry": 0.23, "isotope": "91Zr", "quadrupole_coupling_size_MHz": 17.4, "highest_NQR_line_MHz": 5.17}, "Zr2": {"Vzz_1e21_V_per_m2": 4.5, "asymmetry": 0.4, "isotope": "91Zr", "quadrupole_coupling_size_MHz": 19.1, "highest_NQR_line_MHz": 5.57}, "Zr3": {"Vzz_1e21_V_per_m2": 3.73, "asymmetry": 0.82, "isotope": "91Zr", "quadrupole_coupling_size_MHz": 15.9, "highest_NQR_line_MHz": 4.32}, "Ti": {"Vzz_1e21_V_per_m2": 2.03, "asymmetry": 0.29, "Vzz_axis": "at 50° to its shortest bond (to O)", "isotope": "49Ti", "quadrupole_coupling_size_MHz": 12.1, "highest_NQR_line_MHz": 2.58}, "O1": {"Vzz_1e21_V_per_m2": 1.58, "asymmetry": 0.65, "isotope": "17O", "quadrupole_coupling_size_MHz": 0.975, "highest_NQR_line_MHz": 0.273}, "O2": {"Vzz_1e21_V_per_m2": -1.42, "asymmetry": 0.56, "isotope": "17O", "quadrupole_coupling_size_MHz": 0.879, "highest_NQR_line_MHz": 0.25}, "O3": {"Vzz_1e21_V_per_m2": 1.93, "asymmetry": 0.53, "isotope": "17O", "quadrupole_coupling_size_MHz": 1.19, "highest_NQR_line_MHz": 0.341}, "O4": {"Vzz_1e21_V_per_m2": 2.23, "asymmetry": 0.24, "isotope": "17O", "quadrupole_coupling_size_MHz": 1.38, "highest_NQR_line_MHz": 0.409}, "O5": {"Vzz_1e21_V_per_m2": 1.29, "asymmetry": 0.67, "isotope": "17O", "quadrupole_coupling_size_MHz": 0.8, "highest_NQR_line_MHz": 0.224}, "O6": {"Vzz_1e21_V_per_m2": -1.6, "asymmetry": 0.82, "isotope": "17O", "quadrupole_coupling_size_MHz": 0.989, "highest_NQR_line_MHz": 0.27}, "O7": {"Vzz_1e21_V_per_m2": 1.61, "asymmetry": 0.64, "isotope": "17O", "quadrupole_coupling_size_MHz": 0.998, "highest_NQR_line_MHz": 0.28}, "O8": {"Vzz_1e21_V_per_m2": 1.92, "asymmetry": 0.66, "isotope": "17O", "quadrupole_coupling_size_MHz": 1.19, "highest_NQR_line_MHz": 0.332}, "O9": {"Vzz_1e21_V_per_m2": -0.9, "asymmetry": 0.94, "isotope": "17O", "quadrupole_coupling_size_MHz": 0.559, "highest_NQR_line_MHz": 0.149}, "O10": {"Vzz_1e21_V_per_m2": 1.25, "asymmetry": 0.73, "isotope": "17O", "quadrupole_coupling_size_MHz": 0.771, "highest_NQR_line_MHz": 0.213}, "O11": {"Vzz_1e21_V_per_m2": 2.3, "asymmetry": 0.28, "isotope": "17O", "quadrupole_coupling_size_MHz": 1.43, "highest_NQR_line_MHz": 0.421}, "O12": {"Vzz_1e21_V_per_m2": 1.56, "asymmetry": 0.94, "isotope": "17O", "quadrupole_coupling_size_MHz": 0.963, "highest_NQR_line_MHz": 0.257}}}, "ground_state": {"method": "r²SCAN", "program": "dft", "energy_above_hull_meV_per_atom": 35, "magnetic_order": "none"}, "notes_on_the_results": {"notes": ["Where the asymmetry is near 1, Vzz's sign and axis say little."]}, "run_times": {"this_property": ["r²SCAN single point with electric field gradients (20 atoms, 168 k-points): 21 s on 16 vCPUs (AMD EPYC)."]}}